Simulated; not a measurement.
{"formula": "CaY5Mg4", "space_group": "P4/mmm", "property": "plasma frequency and Fermi velocity", "method": {"name": "r²SCAN", "program": "The DFT code and BoltzTraP2 26.3.1", "known_error": "In our tests on 28 metals, its plasma frequencies missed the measured ones by 13% in the median and were mostly too high, most of all in the magnets Fe and FeSn, at 1.7 and 2.6 times the measured."}, "notes": ["BoltzTraP2 interpolated the bands from 3000 irreducible k-points. The sums over the Fermi surface are at 300 K, without spin–orbit coupling, averaged over magnetic domains. The plasma frequency is Drude's, unscreened. All electrons are taken to have one mean free path λ, which isn't calculated. Correlations that make electrons heavier are left out.", "These are the figures of the magnetic order that is given, and can change much with that order."], "caution": "The crystal's structure or ground state is in some doubt; see the notes after the results.", "values": {"plasma_frequency_eV": 2.0, "rms_fermi_velocity_1e5_m_per_s": 2.35, "resistivity_times_mean_free_path_1e-16_ohm_m2": 33.2, "lowest_plasma_frequency_eV": 1.48, "highest_plasma_frequency_eV": 2.21, "resistivity_times_mean_free_path_along_best_axis_1e-16_ohm_m2": 27.7, "resistivity_times_mean_free_path_along_worst_axis_1e-16_ohm_m2": 54.7, "spin_polarisation_of_current_percent": -10}, "structure": {"cell": {"a": 3.802, "c": 20.564}, "sites": [["Ca", "1a", 0, 0, 0], ["Y", "1d", 0.5, 0.5, 0.5], ["Y", "2h", 0.5, 0.5, 0.1311], ["Y", "2h", 0.5, 0.5, 0.3135], ["Mg", "2g", 0, 0, 0.2218], ["Mg", "2g", 0, 0, 0.4064]], "relaxed_in": "r²SCAN", "starting_structure": "a calculated one from the Alexandria database"}, "ground_state": {"method": "r²SCAN", "program": "dft", "energy_above_hull_meV_per_atom": 30, "magnetic_order": "ferrimagnetic", "kind_of_order_is_decided_in_this_method": false}, "notes_on_the_results": {"notes": ["The plasma frequency is 2.21 eV in the ab plane and 1.48 along c, with a root mean square of 2.00.", "The resistivity times λ is 27.7 × 10⁻¹⁶ Ω m² in the ab plane and 54.7 along c, with a harmonic mean of 33.2.", "The mean plasma frequency is 1.34 eV for the majority spin and 1.48 eV for the minority spin, which add in squares. In these sums the two spins have 0.41 and 0.41 states per eV and atom, with root-mean-square velocities of 2.23 and 2.47 × 10⁵ m/s. With one relaxation time, the current's spin polarisation is 10%, in favour of the minority spin.", "The remaining notes are on the crystal's structure and ground state.", "DFT often gives a metal weak moments that the real one lacks, so this one's may not be real."]}, "run_times": {"this_property": ["r²SCAN single point with band energies, 16 runs (20 atoms, 200 k-points, spin-polarised): from 2.0 min (bands at 36 k-points) to 4.7 min (bands at 600 k-points) on 16 vCPUs, summing to 53 min.", "BoltzTraP2, band interpolation and Boltzmann transport, 6 runs (20 atoms): from 5 s (34 bands, 36 irreducible k-points) to 1.7 min (35 bands, 3,000 irreducible k-points) on 4 vCPUs (AMD EPYC), summing to 2.5 min.", "Together these used 14 vCPU-hours."]}}